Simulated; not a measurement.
{"formula": "ZrTi2C2", "space_group": "R-3m", "property": "electron–phonon coupling and superconductivity", "method": {"name": "An attempt at harmonic phonons and their coupling to the electrons by linear response in r²SCAN, without spin–orbit coupling, and then at the isotropic Eliashberg equations, with an assumed μ* of 0.13, the conventional value (arXiv:cond-mat/9604124), which we take at the phonons' root mean square energy", "program": "dft", "known_error": "In our tests, several metals that have been made had an imaginary phonon in PBEsol, and of the 48 that didn't, three had one in r²SCAN."}, "notes": ["The DFT code relaxed the crystal again in r²SCAN, where its volume is the same. Linear response gave its harmonic phonons and their coupling to the electrons, on a mesh that stands for a supercell 12 Å wide. The electrons' smearing of 0.4 eV, with which the phonons were calculated, can hide a weak charge-density wave. For the sums over the Fermi surface, the phonons and their coupling were interpolated onto a much denser mesh."], "caution": "Some of these results are doubtful; see the notes after them.", "values": {"electron_phonon_coupling_lambda": null, "superconducting_temperature_K": null}, "structure": {"cell": {"a": 3.184, "c": 22.965}, "sites": [["Zr", "3a", 0, 0, 0], ["Ti", "6c", 0, 0, 0.2246], ["C", "6c", 0, 0, 0.3973]], "relaxed_in": "r²SCAN", "starting_structure": "a calculated one from the Alexandria database"}, "ground_state": {"method": "r²SCAN", "program": "dft", "energy_above_hull_meV_per_atom": 96, "magnetic_order": "none"}, "notes_on_the_results": {"notes": ["No value is given. In r²SCAN it has an imaginary harmonic phonon, of 1.8i meV at q = (0, 0, 1) in the reciprocal axes of the cell that is given, which is small enough to be an error of the meshes or the functional. Over the two modes of that frequency, C has 41% of the atoms' mean square displacement, Ti 39% and Zr 20%. That displacement is 100% in the plane of a and b. C moves almost rigidly with its nearest neighbours (Ti). There were 5 runs, in which the phonons' mesh, the k-points and the Fermi surface's mesh stood for supercells of the following widths. At 12, 36 and 96 Å, some phonons came out imaginary between the calculated wavevectors, and λ was 0.26. At 15, 30 and 120 Å, some phonons came out imaginary between the calculated wavevectors. At 17, 33 and 99 Å, the same happened. At 20, 40 and 119 Å, the same happened. At 22, 44 and 132 Å, a calculated phonon was imaginary, at 1.8i meV. No larger mesh was tried, by our limits on a calculation's memory and time. The last run that gave numbers is the one at 12, 36 and 96 Å.", "The run's numbers follow all the same. They may be far off.", "Coupling: λ = 0.26, with 0.47 states per eV per atom at r²SCAN's Fermi level. The density of states is averaged over much less than 0.1 eV, and a mean over that range differs from it. The phonons that couple have a logarithmic mean of 26.9 meV and a root mean square of 41.8 meV, so λ⟨ω²⟩ = 446 meV². That product goes inversely as the mass of the atoms that move, so it weighs light atoms most, and compares the strength of scattering only between crystals of like masses. The highest phonon is 80.6 meV.", "Phonons under 29.9 meV give half of λ. By wavevector, the 36% of the zone that couples most strongly gives half. The three lowest of the 15 branches give 39%. By the atoms that move, Zr gives 0.07, Ti gives 0.12 and C gives 0.07.", "Transition: the isotropic Eliashberg equations give none down to 0.1 K with an assumed repulsion of μ* = 0.13, or even 0.10.", "The coupling makes the electrons 1 + λ = 1.26 times as heavy, and with that their heat capacity over the temperature is γ = 7.00 mJ/(mol K²) per formula unit. The bands alone give a plasma energy of E = 3.2 eV and a Fermi speed of v = 0.34 × 10⁶ m/s, in the mean over directions. With no isotropic transition, no gap, penetration depth or coherence length is given.", "With an eighth of the points on the mesh for the Fermi surface, λ comes out within 1%. The full mesh's density of states is within 3% of the converged one. These numbers are from the run at 12, 36 and 96 Å. At q = (0, 0, 1.5) and q = (0.5, 0, 0.5) in the reciprocal axes of the cell that is given, where a distortion would double the primitive cell, the phonons are merely interpolated, so an instability there could be missed. The usual correction of the interpolated phonons, from a finer mesh of k-points, couldn't be had, so they are interpolated plainly, which can put λ a fifth or more off."]}, "run_times": {"this_property": ["r²SCAN single point, 2 runs (5 atoms): 6 s (144 k-points) and 14 s (1,728 k-points) on 4 vCPUs (Intel Xeon).", "r²SCAN relaxation (5 atoms, 722 k-points, 3 steps): 15 s on 4 vCPUs (Intel Xeon).", "r²SCAN DFPT electron–phonon coupling with its ground state, Boltzmann resistivity and Eliashberg equations (5 atoms, 675 k-points, 25-point q-mesh, 12,800-point fine k- and q-mesh): 21 min on 60 vCPUs (Intel Xeon).", "r²SCAN DFPT electron–phonon coupling with its ground state, Boltzmann resistivity and Eliashberg equations, completed despite an imaginary phonon, 4 runs (5 atoms): from 24 min (512 k-points, 64-point q-mesh, 13,824-point fine k- and q-mesh) to 53 min (392 k-points, 49-point q-mesh, 25,088-point fine k- and q-mesh) on 60 vCPUs (Intel Xeon), summing to 2.9 h.", "Together these used 195 vCPU-hours."]}}